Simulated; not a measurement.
{"formula": "Pt2InTe3", "space_group": "P-3m1", "property": "electric field gradients and quadrupole couplings", "method": {"name": "r²SCAN+rVV10", "program": "dft", "known_error": "These runs use's own PAW data, which differ from the ground state's."}, "notes": ["The gradients are for atoms at rest. Vzz is the tensor's principal value of largest size. A coupling is the size of eQVzz/h, for the isotope's tabulated quadrupole moment Q (Stone, IAEA, INDC(NDS)-0833, 2021). A site's number counts its element's sites in the structure's order.", "Spin–orbit coupling is left out, which can move the gradients at and beside Pt, In and Te. In our tests it moved some heavy elements' by next to nothing, and Bi's in Bi₂Se₃ by over half."], "caution": "Some of these results are doubtful; see the notes after them.", "structure": {"cell": {"a": 7.975, "c": 5.403}, "sites": [["Pt", "1a", 0, 0, 0], ["Pt", "3e", 0.5, 0, 0], ["In", "2d", "1/3", "2/3", 0.2977], ["Te", "6i", 0.1706, 0.8294, 0.7497]], "relaxed_in": "r²SCAN+rVV10", "starting_structure": "a calculated one, made by putting other elements into a structure from the Materials Project or the Crystallography Open Database and relaxing it with the learned potential PET-OMat"}, "values": {"sites": {"Pt1": {"Vzz_1e21_V_per_m2": 8.0, "asymmetry": 0.0, "Vzz_axis": "along c"}, "Pt2": {"Vzz_1e21_V_per_m2": 17.9, "asymmetry": 0.27, "Vzz_axis": "towards a neighbouring In"}, "In": {"Vzz_1e21_V_per_m2": -2.12, "asymmetry": 0.0, "isotope": "115In", "quadrupole_coupling_size_MHz": 39.5, "highest_NQR_line_MHz": 6.59}, "Te": {"Vzz_1e21_V_per_m2": -7.87, "asymmetry": 0.72}}}, "ground_state": {"method": "r²SCAN+rVV10", "program": "dft", "energy_above_hull_meV_per_atom": 1, "magnetic_order": "none"}, "notes_on_the_results": {"notes": ["By Löwdin's projections in the DFT code, Pt1's d orbitals hold 8.95 electrons, and dxy + dx²−y² − (dxz + dyz)/2 − dz² is −0.05, with z along the axis of Vzz; Pt2's d orbitals hold 9.01 electrons, and dxy + dx²−y² − (dxz + dyz)/2 − dz² is −0.22, with z along the axis of Vzz. These counts move charge from anions to cations, so they compare only between sites with like neighbours, and to about 0.03 electron. A positive imbalance makes Vzz more positive, but uneven p orbitals, which aren't counted, often outweigh it.", "The gradient at Pt1 and Pt2 is what is left of large parts that cancel.", "At In and Te, a coarser mesh of k-points may change the gradient by up to a quarter, or by 0.04 × 10²¹ V/m² where it is small.", "We haven't compared a gradient at Pt1 and Pt2 with measurement, so the known error doesn't cover it."]}, "run_times": {"this_property": ["r²SCAN+rVV10 single point with electric field gradients (12 atoms, 768 k-points): 2.8 min on 4 vCPUs (Intel Xeon).", "r²SCAN+rVV10 single point with electric field gradients on a coarser k-mesh as a check (12 atoms, 432 k-points): 92 s on 4 vCPUs (Intel Xeon).", "r²SCAN+rVV10 single point (12 atoms, 432 k-points): 19 s on 16 vCPUs (AMD EPYC).", "Together these used 22 vCPU-minutes."]}}